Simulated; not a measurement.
{"formula": "CeAg8Se6", "space_group": "R-3", "property": "effective masses", "method": {"name": "r²SCAN without spin–orbit coupling or phonons, as the bare bands' conductivity masses, averaged over each edge's carriers at 300 K", "program": "The DFT code and BoltzTraP2 26.3.1"}, "notes": ["A carrier's mass is the harmonic mean over directions.", "The distance to the next band is the least at one k-point, among the states within 0.1 eV of the edge.", "A density-of-states mass gives the effective density of states at 300 K, and can lie under the conductivity mass where a band isn't parabolic.", "Spin–orbit coupling splits a degenerate valence top, and can make the holes' density-of-states mass lighter.", "Values are capped at 50 mₑ. A heavier mass is only rough, and the interpolation's noise can make it far too light.", "Coordinates of k are in the reciprocal axes of the conventional cell.", "The remaining notes are on the crystal's structure and ground state.", "r²SCAN leaves the 4f electron of trivalent Ce at the Fermi level, which can make an insulator a metal. A partly filled 4f shell has several states in r²SCAN, and a calculation can end in one that is up to 0.1 eV per atom above the lowest.", "r²SCAN puts Cu's and Ag's filled d levels too high, so such a compound's gap is typically 0.6 to 1.1 eV too narrow, and can close."], "caution": "Some of these results are doubtful; see the notes after them.", "structure": {"cell": {"a": 7.529, "c": 21.398}, "sites": [["Ag", "6c", 0, 0, 0.4263], ["Ag", "18f", 0.033, 0.2559, 0.1418], ["Ce", "3a", 0, 0, 0], ["Se", "18f", 0.0075, 0.6523, 0.4038]], "relaxed_in": "r²SCAN", "starting_structure": "a calculated one from the Alexandria database"}, "values": {"electron_mass_mₑ": "over 50", "electron_masses_by_direction_mₑ": {"in the ab plane": "over 50", "along c": "over 50"}, "electron_density_of_states_mass_mₑ": 29, "effective_density_of_conduction_states_at_300_K_per_cm3": 3.9e+21, "conduction_bottom_at": "Γ", "distance_to_the_next_conduction_band_eV": 0.11, "hole_mass_mₑ": 2.0, "hole_masses_by_direction_mₑ": {"in the ab plane": 1.8, "along c": 2.4}, "hole_density_of_states_mass_mₑ": 4.8, "effective_density_of_valence_states_at_300_K_per_cm3": 2.7e+20, "valence_top_at": "Γ", "distance_to_the_next_valence_band_eV": 0.0}, "ground_state": {"method": "r²SCAN", "program": "dft", "energy_above_hull_meV_per_atom": 12, "magnetic_order": "none"}, "notes_on_the_results": {"notes": ["Electrons, whose edge lies at Γ: 830 mₑ in the ab plane and 480 along c, with a harmonic mean of 670. Their density-of-states mass, with all bands and valleys, is 28.8 mₑ. At the edge's own wavevector, the next band lies 0.22 eV higher. Among the states within 0.1 eV of the edge, that vertical distance falls to about 0.11 eV.", "Two bands meet at the valence top, to within 5 meV.", "HSE06 puts the conduction bottom at zone-boundary point k = (0, 0, 1.5), so the electrons' masses may differ from these.", "With spin–orbit coupling the conduction bottom is at the zone-boundary point k = (0, 0, 1.5), so the electrons' masses may differ from these.", "The conduction band may be cerium's 4f, which r²SCAN misplaces.", "The remaining notes are on the crystal's structure and ground state.", "Its Ce comes out tetravalent, with no moment, which is doubtful in a compound without N, O, F or Cl: in our tests Ce was trivalent in all 30 such compounds that had a gap and a measured structure, though most of their formulas ask for that. So the real crystal, if it exists, may have moments on Ce, and then a narrower gap or none, whatever the method's usual error."], "on_the_method": {"known_error": "We have no test on bands as narrow as its electrons', whose masses depend strongly on the functional, and whose real carriers often hop as small polarons."}}, "run_times": {"this_property": ["r²SCAN single point with band energies, 5 runs (15 atoms, 4×4×4 k-mesh): from 13 s (bands at 35 k-points) to 66 s (bands at 320 k-points) on 16 vCPUs (Intel Xeon), summing to 3.5 min.", "BoltzTraP2, band interpolation and Boltzmann transport (15 atoms, 11 bands, 531 irreducible k-points): 7 s on 4 vCPUs (AMD EPYC).", "Together these used 57 vCPU-minutes."]}}